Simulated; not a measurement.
{"formula": "Ba2SiO4", "space_group": "Pnma", "property": "relaxed structure and ground state", "method": {"name": "LAK", "program": "VASP 6.6.1", "in_general": "The crystal is relaxed with density functional theory in VASP, a plane-wave PAW code, using LAK, a meta-GGA functional, with spin. DFT starts from a learned potential's guess (PET-MAD or PET-OMat) where that lies near the starting structure, and from the starting structure too where the guess goes far. A few collinear magnetic orders are tried wherever a moment survives, and the relaxation keeps the starting symmetry unless such an order lowers it. All this is at 0 K, for perfectly ordered crystals, without zero-point energy, spin–orbit coupling, a Hubbard U or long-range dispersion forces. VASP gives the energies, forces and stresses, and our own optimiser moves the atoms and the cell, with the stress corrected for the finite cutoff."}, "values": {"volume_Å3_per_atom": 16.38, "density_g_per_cm3": 5.31, "formation_energy_eV_per_atom": -3.252, "band_gap_eV": 5.34, "least_direct_gap_eV": 5.34, "magnetic_order": "none"}, "structure": {"cell": {"a": 7.571, "b": 5.86, "c": 10.341}, "sites": [["Ba", "4c", 0.007, 0.25, 0.1955], ["Ba", "4c", 0.3375, 0.25, 0.9156], ["Si", "4c", 0.2726, 0.25, 0.58], ["O", "4c", 0.1938, 0.25, 0.4313], ["O", "4c", 0.4876, 0.25, 0.5829], ["O", "8d", 0.1951, 0.0213, 0.6506]], "relaxed_in": "LAK", "starting_structure": "a calculated one from the Materials Project", "before_relaxation": {"space_group": "Pnma", "cell": {"a": 7.559, "b": 5.828, "c": 10.284}, "sites": [["Ba", "4c", 0.0081, 0.25, 0.1937], ["Ba", "4c", 0.3398, 0.25, 0.9149], ["Si", "4c", 0.2717, 0.25, 0.5801], ["O", "4c", 0.1927, 0.25, 0.4303], ["O", "4c", 0.4873, 0.25, 0.5839], ["O", "8d", 0.1935, 0.0198, 0.6509]]}}, "notes_on_the_results": {"notes": ["Relaxed Ba₂SiO₄: space group Pnma, 28 atoms in the primitive cell, 16.38 Å³ per atom, 5.31 g/cm³", "Neighbours: Ba1 has 9 O at 2.71 to 3.15 Å. Ba2 has 10 O at 2.65 to 3.24 Å [1 more O at 3.62 Å]. Si has 4 O (3 at 1.63 and 1 at 1.65 Å) [SiO₄ tetrahedron]. O1 has 1 Si at 1.65 Å and 5 Ba at 2.71 to 3.13 Å. O2 has 1 Si at 1.63 Å and 4 Ba (1 at 2.65, 1 at 2.88 and 2 at 3.15 Å). O3 has 1 Si at 1.63 Å and 5 Ba at 2.72 to 3.24 Å. The shortest Ba–Si distance is 3.29 Å and Ba–Ba 3.83 Å.", "Formation energy: −3.252 eV per atom, from bcc Ba (space group Im-3m), Si (space group Fd-3m) and O₂ molecules.", "Magnetism: no moments survive from a start with parallel spins.", "Band gap (LAK): 5.34 eV, direct, at Γ."]}, "run_times": {"this_calculation": ["VASP, LAK single point (28 atoms, 12 k-points, spin-polarised, light settings): 13 min on 4 vCPUs (AMD EPYC).", "VASP, LAK single point (28 atoms, 48 k-points): 3.9 min on 16 vCPUs (Intel Xeon).", "The learned potential PET-OMat, finite-difference Hessian to precondition DFT's relaxation (28 atoms): 13 s on 4 vCPUs (Intel Xeon).", "VASP, LAK relaxation (28 atoms, 12 k-points, 5 steps): 7.5 min on 16 vCPUs (AMD EPYC).", "VASP, LAK single point with band energies (28 atoms, 24 k-points, bands at 61 k-points): 14 min on 16 vCPUs (AMD EPYC).", "Together these used 7.5 vCPU-hours."]}}